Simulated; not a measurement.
{"material": "amorphous SiO₂/largely crystalline HfO₂ with an oxide layer of 50% Lu and 50% Sr", "family": "dipole layers between amorphous silica and largely crystalline hafnia", "design": {"dopant": "Sr", "codopant": "Lu", "share": 50}, "added_cations_1e14_per_cm2": {"Lu": 3.63, "Sr": 3.63}, "method": "Learned potentials made this structure. NEP89 quenched the two films, and PET-MAD relaxed them, and then, with every mass set to 25 u, melted the middle of the stack at 5000 K, held it at 3200 K for 4.5 ps, cooled it to 1400 K in 9 ps and then to 100 K, and relaxed it. r²SCAN at 500 eV (PAW, Γ point, dipole correction) then relaxed it for up to 12 steps, towards 0.12 eV/Å. Atoms tagged 0 stayed where the potentials put them, and those tagged 2 moved as one body. The undoped stacks' and crystalline oxides' values were calculated beforehand in the DFT code, with the same PAW files. A threshold shift is the vacuum step of a blank, which is the same stack with a layer of HfO₂, less this stack's.", "check_against_measurements": "This method missed its check: for six elements, differences between mean shifts were 0.32 V off, where 0.25 was allowed and predicting no change gives 0.44. That supports a large change's direction, and not its size. The other quantities are unchecked. No measured shift was compared for Lu. Measured with Sr alone, in other stacks: the most negative of five caps of unknown dose (Kirsch et al., Applied Physics Letters, 2008), whose shifts were 0.25 to 0.6 V in size (Sivasubramani et al., VLSI Symposium 2007).", "limits": "There is no silicon channel, gate metal or fixed charge, and the layer was put at the interface by hand. The potentials have no explicit long-range electrostatics. PET-MAD's energies favour large dipoles more than r²SCAN's do, so it probably exaggerates differences between layers. The slab's free faces can set its gap. The melt's height is fixed by an assumed volume for each oxide, which the added thickness mostly repeats.", "note": "This is one small glass. Its step scatters from glass to glass by 0.6 to 1.2 V, depending on the layer, so only the mean of many is a prediction. A state's shares are as the DFT code divides it among the atoms, and another division would give other shares.", "zero_of_the_shifts": "The blank only adds HfO₂ to HfO₂, which should shift nothing, yet its vacuum step lies 0.26 ± 0.05 V from that of the stack with no layer, for an unknown cause. So the zero of these shifts is unsure by about that much, and those from the blank were mostly more negative than the measured ones.", "threshold_shift_of_all_cells_V": {"mean": -0.801, "standard_error": 0.08, "cells": 128, "mean_from_the_stack_with_no_layer": -0.537}, "r2SCAN": {"vacuum_step_hafnia_less_silica_eV": -1.262, "slab_gap_eV": 4.0, "highest_filled_state_shares": {"O": 0.89, "Si": 0.02, "Hf": 0.0, "Lu": 0.08, "Sr": 0.01}, "lowest_empty_state_shares": {"O": 0.4, "Si": 0.0, "Hf": 0.6, "Lu": 0.0, "Sr": 0.0}, "threshold_shift_V": -0.357, "largest_force_left_eV_per_angstrom": 0.066, "dopants": {"Lu": {"effective_coordination_number": 5.26, "oxygen_bond_angstrom": 2.21, "share_of_its_oxygens_on_Si": 0.45, "share_of_its_oxygens_on_Hf": 0.6}, "Sr": {"effective_coordination_number": 5.54, "oxygen_bond_angstrom": 2.571, "share_of_its_oxygens_on_Si": 0.68, "share_of_its_oxygens_on_Hf": 0.32}}, "Si_O_Si_bridges": 41, "oxygens_on_one_Si": 14, "O_O_bonds": 0}, "structure_from_the_learned_potentials": {"cell_angstrom": [10.5, 10.5, 29.0], "elements": "O O O O O O Si Si O Si Si O Si Si O O O Si O O O O O Si O Si O O O O O O Si O O Si Si Si O Si O O O O Si O O O Si O O Si Si Si O Si O O O Si O Si O O O Si O O O Si O O O Hf O Hf O O Hf O O O O O Hf Hf O O O O O O Hf O Hf O O O O Hf O O O O O O Hf Hf Hf Hf O O Hf O O O Hf Hf O O O Hf O O O Hf Hf Hf O Hf O O O Hf Hf O O Hf O O O O O Hf Lu O O Sr O Sr Sr O O O O O O Lu Lu Lu Sr O", "tags": "010010110101110000001111100001100101110110010101000011100010001111111111211221122212122212112112111122211112121122222122212122222121121112112111111111111111111111", "positions_angstrom": [[6.141, 8.973, 7.374], [9.639, 4.236, 13.254], [9.391, 1.949, 9.134], [10.166, 5.298, 6.328], [0.987, 7.857, 9.969], [6.963, 2.756, 8.487], [8.364, 3.223, 9.25], [5.029, 1.924, 15.301], [1.742, 6.793, 5.556], [6.545, 9.068, 12.494], [8.683, 5.002, 6.934], [8.944, 0.53, 11.201], [8.342, 3.915, 12.38], [0.948, 10.286, 16.236], [5.403, 3.307, 6.529], [3.148, 7.397, 7.733], [1.824, 9.548, 8.057], [3.17, 6.574, 6.328], [3.683, 3.306, 8.507], [4.172, 9.455, 9.123], [1.973, 2.406, 13.49], [3.445, 4.739, 13.068], [9.479, 6.422, 11.059], [4.24, 2.793, 10.036], [7.693, 8.005, 11.984], [0.199, 6.823, 6.078], [8.494, 9.266, 6.65], [4.538, 7.1, 5.6], [6.724, 8.22, 5.079], [4.736, 1.258, 10.014], [4.612, 2.614, 13.837], [7.877, 6.436, 6.713], [0.592, 8.653, 8.644], [3.224, 2.841, 11.303], [10.077, 9.801, 9.128], [9.025, 0.429, 9.582], [3.142, 6.107, 12.229], [4.432, 10.224, 10.562], [7.638, 0.006, 8.888], [7.861, 6.539, 11.352], [3.366, 10.124, 11.786], [3.407, 5.007, 6.58], [8.854, 4.558, 8.508], [1.613, 5.979, 11.61], [5.357, 8.448, 6.017], [7.583, 5.416, 12.545], [4.016, 9.436, 6.359], [1.793, 0.023, 17.778], [8.147, 7.855, 5.868], [7.968, 3.675, 6.249], [6.979, 1.038, 6.541], [7.304, 10.127, 7.362], [3.303, 3.099, 12.953], [5.378, 5.454, 10.043], [7.63, 2.494, 12.765], [4.506, 4.257, 7.495], [0.11, 7.644, 7.48], [5.345, 5.358, 8.409], [5.822, 9.589, 11.142], [3.329, 9.028, 7.808], [9.567, 7.525, 5.1], [6.842, 2.643, 6.877], [8.394, 3.707, 10.772], [7.302, 10.386, 13.137], [4.213, 6.181, 10.936], [8.355, 1.032, 12.665], [5.397, 3.882, 10.484], [4.803, 0.342, 15.158], [6.795, 6.238, 10.208], [0.491, 7.116, 11.298], [3.248, 7.271, 13.326], [9.576, 1.025, 13.673], [10.39, 3.503, 23.919], [1.528, 6.438, 19.856], [6.907, 7.531, 19.977], [10.389, 10.193, 22.394], [5.139, 9.075, 22.107], [6.98, 5.082, 20.297], [5.271, 6.115, 19.767], [5.138, 6.353, 21.907], [5.14, 3.823, 22.097], [6.887, 3.504, 23.917], [3.515, 2.435, 19.454], [8.639, 9.078, 22.101], [5.092, 1.181, 19.787], [6.889, 4.942, 22.388], [10.391, 6.309, 23.859], [10.387, 1.06, 23.871], [8.511, 10.263, 18.332], [1.638, 9.073, 22.102], [10.401, 2.394, 20.004], [3.339, 5.474, 20.214], [1.638, 7.601, 23.491], [3.277, 10.412, 20.114], [3.29, 3.938, 17.683], [8.64, 3.828, 22.105], [8.44, 7.759, 14.793], [1.808, 10.187, 14.88], [8.758, 5.222, 18.144], [3.533, 9.193, 18.004], [5.147, 1.102, 21.91], [8.639, 6.356, 21.905], [3.386, 8.749, 23.921], [6.687, 2.299, 19.307], [8.768, 7.791, 18.263], [5.117, 4.755, 18.257], [8.286, 6.773, 16.476], [1.639, 2.354, 23.496], [8.608, 6.399, 19.824], [5.138, 7.602, 23.494], [1.464, 2.81, 17.964], [3.093, 5.302, 16.257], [10.391, 4.94, 22.388], [3.39, 6.307, 23.863], [1.643, 6.35, 21.905], [10.387, 8.75, 23.918], [3.389, 10.187, 22.393], [10.351, 9.04, 18.669], [6.888, 6.31, 23.862], [6.889, 8.751, 23.92], [8.64, 1.108, 21.91], [1.711, 1.346, 19.566], [1.641, 3.821, 22.101], [1.878, 7.977, 18.59], [3.39, 3.501, 23.918], [3.39, 4.939, 22.388], [8.638, 7.606, 23.49], [5.14, 2.356, 23.492], [3.392, 1.059, 23.862], [6.788, 8.976, 18.622], [1.635, 1.101, 21.913], [8.84, 2.621, 17.994], [0.313, 8.8, 16.634], [6.889, 10.194, 22.395], [8.513, 1.337, 19.621], [10.374, 5.107, 20.281], [6.557, 2.22, 15.846], [8.639, 2.355, 23.496], [4.705, 7.842, 18.87], [0.057, 10.428, 20.105], [6.893, 1.061, 23.87], [10.348, 7.635, 20.123], [5.223, 10.379, 18.204], [10.327, 3.84, 18.617], [3.714, 9.361, 14.119], [7.046, 5.329, 16.042], [4.105, 2.64, 16.487], [0.212, 2.847, 14.943], [1.324, 5.362, 18.175], [5.028, 6.402, 15.116], [1.065, 0.197, 12.515], [3.393, 8.311, 16.231], [10.29, 6.045, 15.676], [6.858, 10.43, 20.298], [5.633, 8.452, 13.632], [0.294, 8.016, 12.613], [6.73, 8.172, 16.82], [6.959, 3.664, 17.444], [9.65, 6.521, 13.738], [1.638, 6.815, 16.503], [7.975, 10.431, 15.637], [10.283, 0.851, 16.264]]}, "structure_after_r2SCAN": {"cell_angstrom": [10.5, 10.5, 29.0], "elements": "O O O O O O Si Si O Si Si O Si Si O O O Si O O O O O Si O Si O O O O O O Si O O Si Si Si O Si O O O O Si O O O Si O O Si Si Si O Si O O O Si O Si O O O Si O O O Si O O O Hf O Hf O O Hf O O O O O Hf Hf O O O O O O Hf O Hf O O O O Hf O O O O O O Hf Hf Hf Hf O O Hf O O O Hf Hf O O O Hf O O O Hf Hf Hf O Hf O O O Hf Hf O O Hf O O O O O Hf Lu O O Sr O Sr Sr O O O O O O Lu Lu Lu Sr O", "tags": "010010110101110000001111100001100101110110010101000011100010001111111111211221122212122212112112111122211112121122222122212122222121121112112111111111111111111111", "positions_angstrom": [[6.141, 8.973, 7.374], [9.704, 4.016, 13.151], [9.391, 1.949, 9.134], [10.166, 5.298, 6.328], [1.042, 7.817, 9.922], [6.963, 2.756, 8.487], [8.363, 3.213, 9.232], [5.075, 1.599, 15.1], [1.742, 6.793, 5.556], [6.594, 8.932, 12.366], [8.683, 5.002, 6.934], [8.939, 0.486, 11.182], [8.343, 3.794, 12.357], [1.037, 9.918, 16.056], [5.403, 3.307, 6.529], [3.148, 7.397, 7.733], [1.824, 9.548, 8.057], [3.17, 6.574, 6.328], [3.683, 3.306, 8.507], [4.172, 9.455, 9.123], [1.954, 2.207, 13.424], [3.436, 4.517, 12.976], [9.538, 6.299, 10.971], [4.236, 2.729, 10.004], [7.792, 7.958, 11.822], [0.199, 6.823, 6.078], [8.494, 9.266, 6.65], [4.538, 7.1, 5.6], [6.724, 8.22, 5.079], [4.794, 1.216, 9.993], [4.617, 2.346, 13.674], [7.877, 6.436, 6.713], [0.592, 8.653, 8.644], [3.161, 2.691, 11.214], [10.077, 9.801, 9.128], [9.024, 0.428, 9.573], [3.128, 5.896, 12.171], [4.481, 10.189, 10.545], [7.638, 0.006, 8.888], [7.93, 6.446, 11.317], [3.417, 10.024, 11.762], [3.407, 5.007, 6.58], [8.854, 4.558, 8.508], [1.62, 5.813, 11.494], [5.357, 8.448, 6.017], [7.686, 5.344, 12.544], [4.016, 9.436, 6.359], [1.904, -0.402, 17.573], [8.147, 7.855, 5.868], [7.968, 3.675, 6.249], [6.979, 1.038, 6.541], [7.304, 10.127, 7.362], [3.284, 2.879, 12.868], [5.39, 5.379, 10.043], [7.599, 2.39, 12.739], [4.506, 4.257, 7.495], [0.11, 7.644, 7.48], [5.345, 5.358, 8.409], [5.877, 9.531, 11.05], [3.329, 9.028, 7.808], [9.567, 7.525, 5.1], [6.842, 2.643, 6.877], [8.337, 3.653, 10.752], [7.294, 10.246, 13.079], [4.215, 6.089, 10.923], [8.323, 0.929, 12.645], [5.381, 3.81, 10.477], [4.876, 0.024, 14.938], [6.818, 6.121, 10.226], [0.544, 6.998, 11.196], [3.188, 7.012, 13.312], [9.548, 0.863, 13.643], [10.493, 2.982, 23.649], [1.621, 5.952, 19.591], [7.007, 7.038, 19.738], [10.491, 9.673, 22.124], [5.242, 8.555, 21.837], [7.091, 4.588, 20.024], [5.376, 5.64, 19.518], [5.241, 5.833, 21.637], [5.242, 3.303, 21.827], [6.989, 2.984, 23.647], [3.619, 1.954, 19.258], [8.741, 8.558, 21.831], [5.205, 0.714, 19.534], [6.991, 4.422, 22.118], [10.494, 5.789, 23.589], [10.489, 0.54, 23.601], [8.596, 9.79, 18.081], [1.74, 8.553, 21.832], [10.488, 1.908, 19.776], [3.432, 4.967, 19.919], [1.74, 7.081, 23.221], [3.393, 9.913, 19.859], [3.378, 3.553, 17.502], [8.742, 3.308, 21.835], [8.566, 7.381, 14.615], [1.858, 9.91, 14.681], [8.874, 4.755, 17.882], [3.634, 8.767, 17.829], [5.249, 0.582, 21.64], [8.741, 5.835, 21.635], [3.488, 8.229, 23.651], [6.796, 1.821, 19.082], [8.85, 7.338, 18.034], [5.245, 4.278, 18.033], [8.402, 6.329, 16.252], [1.741, 1.834, 23.226], [8.708, 5.915, 19.567], [5.241, 7.082, 23.224], [1.578, 2.356, 17.77], [3.289, 4.948, 16.102], [10.493, 4.42, 22.118], [3.492, 5.786, 23.593], [1.746, 5.83, 21.635], [10.49, 8.23, 23.648], [3.491, 9.667, 22.123], [10.445, 8.567, 18.428], [6.99, 5.79, 23.592], [6.992, 8.231, 23.65], [8.742, 0.588, 21.64], [1.82, 0.887, 19.338], [1.743, 3.301, 21.831], [1.986, 7.515, 18.368], [3.492, 2.98, 23.648], [3.492, 4.419, 22.118], [8.74, 7.085, 23.22], [5.243, 1.836, 23.222], [3.494, 0.538, 23.592], [6.871, 8.484, 18.383], [1.737, 0.581, 21.643], [8.933, 2.15, 17.752], [0.442, 8.398, 16.401], [6.992, 9.673, 22.125], [8.612, 0.849, 19.371], [10.478, 4.615, 20.024], [6.605, 1.879, 15.634], [8.742, 1.835, 23.226], [4.81, 7.364, 18.621], [0.143, 9.939, 19.858], [6.996, 0.54, 23.6], [10.448, 7.142, 19.864], [5.34, 9.919, 17.951], [10.423, 3.347, 18.388], [3.738, 9.084, 13.932], [7.167, 4.901, 15.801], [4.13, 2.236, 16.3], [0.206, 2.592, 14.905], [1.414, 4.895, 17.906], [5.196, 6.162, 14.977], [1.042, 0.038, 12.424], [3.479, 7.979, 16.027], [10.437, 5.64, 15.521], [6.956, 9.929, 20.042], [5.677, 8.181, 13.414], [0.376, 7.879, 12.521], [6.792, 7.665, 16.59], [7.067, 3.258, 17.239], [9.877, 6.228, 13.592], [1.805, 6.424, 16.285], [8.076, 10.083, 15.499], [10.362, 0.461, 16.134]]}, "run_times": ["melt and quench of 2 cells with the learned potential PET-MAD, 64 runs (162 atoms): 1,963 to 6,374 s each on 4 vCPUs (AMD EPYC, Intel Xeon).", "r²SCAN relaxation, 128 runs (162 atoms): 132 to 959 s each on 16 vCPUs (AMD EPYC, Intel Xeon).", "HSE06 single point, 4 runs (162 atoms): 443 to 1,154 s each on 16 vCPUs (AMD EPYC, Intel Xeon)."]}